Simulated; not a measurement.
{"material": "Ru(0001) on CoSi(001) (FeSi structure)", "family": "metal films on ceramics with which they would react", "design": {"metal": "Ru(0001)", "substrate": "CoSi(001)"}, "interface": "Ru(0001) on CoSi(001) (FeSi structure)", "metal_structure": "hcp", "model": "A clean film on a clean face, at 0 K. It is strained to a common cell with at least six of its atoms to a layer, and never to a smaller one or a multiple of that, even where the two lattices match, so it usually meets the face at many different sites. The work of adhesion is the work to part them, or twice the metal's surface energy if that is less. The contact angle follows from it by the Young–Dupré equation.", "method": "r²SCAN+rVV10 with PAW at 450 eV, in the DFT code. The learned potential PET-MAD searched for the face's reconstruction and the film's placing, and DFT relaxed the lowest that it found, with the ceramic's lower half held and the film's outer layers rigid. There is no dipole correction. Each material's crystal and surface energy, and an insulator's band edges, were calculated once beforehand, and aren't among this design's timed runs.", "check_against_measurements": {"summary": "This method failed its check. On 45 pairs that would react, changes in the work of adhesion were 1.3 J/m² from those of liquid drops, mostly read at second hand, where 0.45 was allowed and predicting none gives 0.94. Under half of the large changes had the right sign. The drops' works were divided by 0.78, for temperature. A real drop lies on the products of its reaction, while this film lies on the unreacted crystal. The angle was not scored, and the height and any barrier are unchecked.", "properties": {}}, "work_of_adhesion_J_per_m2": 4.35, "work_to_part_J_per_m2": 4.35, "work_to_part_before_sides_relax_J_per_m2": 4.73, "work_to_part_by_PET_MAD_J_per_m2": 3.54, "given_back_as_sides_relax_J_per_m2": {"film": 0.24, "ceramic": 0.13}, "contact_angle_degrees": 70, "metal_surface_energy_J_per_m2": 3.24, "ceramic_surface_energy_mean_of_both_faces_J_per_m2": 2.4, "first_layer_above_highest_ceramic_atom_angstrom": 1.91, "first_layer_to_nearest_ceramic_atom": {"Ru–Co": {"least_angstrom": 2.3, "mean_angstrom": 2.62, "film_atoms": 15, "film_atoms_near_the_least": 7, "near_means_within_angstrom": 0.35}, "Ru–Si": {"least_angstrom": 2.26, "mean_angstrom": 2.55, "film_atoms": 15, "film_atoms_near_the_least": 10, "near_means_within_angstrom": 0.35}}, "in_the_top_angstrom_of_a_cell_of_the_bare_face": "2 Si and 2 Co", "area_angstrom2": 95.7, "film_principal_strains": [0.0266, -0.0121], "angle_as_laid_between_film_shortest_in_plane_bond_and_face_shortest_repeat_degrees": 12.5, "k_mesh": [3, 3, 1], "crystals": ["CoSi is indexed in P213, with a = 4.376 Å, as DFT relaxed it. It started from the Crystallography Open Database's entry 1010036, which PET-MAD relaxed first."], "structure_relaxed_by_PET_MAD": {"cell_angstrom": [[4.376, 8.751, 0.0], [-8.751, 4.376, 0.0], [0.0, 0.0, 26.694]], "elements": ["Co", "Co", "Co", "Co", "Co", "Si", "Si", "Si", "Si", "Si", "Si", "Si", "Si", "Si", "Si", "Co", "Co", "Co", "Co", "Co", "Co", "Co", "Co", "Co", "Co", "Si", "Si", "Si", "Si", "Si", "Si", "Si", "Si", "Si", "Si", "Co", "Co", "Co", "Co", "Co", "Co", "Co", "Co", "Co", "Co", "Si", "Si", "Si", "Si", "Si", "Si", "Si", "Si", "Si", "Si", "Co", "Co", "Co", "Co", "Co", "Co", "Co", "Co", "Co", "Co", "Si", "Si", "Si", "Si", "Si", "Si", "Si", "Si", "Si", "Si", "Co", "Co", "Co", "Co", "Co", "Ru", "Ru", "Ru", "Ru", "Ru", "Ru", "Ru", "Ru", "Ru", "Ru", "Ru", "Ru", "Ru", "Ru", "Ru", "Ru", "Ru", "Ru", "Ru", "Ru", "Ru", "Ru", "Ru", "Ru", "Ru", "Ru", "Ru", "Ru", "Ru", "Ru", "Ru", "Ru", "Ru", "Ru", "Ru", "Ru", "Ru", "Ru", "Ru", "Ru", "Ru", "Ru", "Ru", "Ru", "Ru", "Ru", "Ru", "Ru", "Ru", "Ru", "Ru", "Ru", "Ru", "Ru", "Ru", "Ru", "Ru", "Ru", "Ru", "Ru"], "positions_angstrom": [[-0.494, 6.984, 5.547], [-4.87, 2.608, 5.547], [-4.87, 6.984, 5.547], [-4.87, 11.359, 5.547], [-0.494, 2.608, 5.547], [-2.69, 6.176, 5.5], [-2.69, 10.552, 5.5], [-7.066, 6.176, 5.5], [1.685, 6.176, 5.5], [-2.69, 1.8, 5.5], [-0.43, 4.792, 6.126], [-0.43, 9.167, 6.126], [-4.805, 4.792, 6.126], [-4.805, 9.167, 6.126], [-0.43, 0.416, 6.126], [-2.654, 8.328, 6.346], [-7.03, 3.952, 6.346], [1.721, 3.952, 6.346], [1.721, 8.328, 6.346], [-2.654, 3.952, 6.346], [-1.749, 6.091, 7.622], [-1.749, 10.467, 7.622], [-6.125, 6.091, 7.622], [2.627, 6.091, 7.622], [-1.749, 1.715, 7.622], [-3.975, 6.967, 7.635], [-3.975, 11.342, 7.635], [0.401, 2.591, 7.635], [0.401, 6.967, 7.635], [-3.975, 2.591, 7.635], [-1.778, 8.342, 8.458], [-6.154, 3.966, 8.458], [-6.154, 8.342, 8.458], [2.598, 8.342, 8.458], [-1.778, 3.966, 8.458], [-3.92, 4.831, 8.503], [-3.92, 9.207, 8.503], [-8.296, 4.831, 8.503], [0.456, 4.831, 8.503], [0.456, 9.207, 8.503], [-0.465, 7.016, 9.767], [-4.856, 2.643, 9.771], [-4.841, 7.034, 9.755], [-4.842, 11.389, 9.73], [-0.473, 2.658, 9.775], [-2.615, 6.134, 9.865], [-2.619, 10.511, 9.886], [-6.984, 6.153, 9.826], [1.798, 6.125, 9.845], [-2.612, 1.766, 9.86], [-0.438, 4.791, 10.634], [-0.4, 9.178, 10.628], [-4.798, 4.775, 10.64], [-4.74, 9.146, 10.675], [-0.429, 0.384, 10.613], [-2.622, 8.246, 10.698], [-7.054, 3.882, 10.676], [1.736, 3.924, 10.695], [1.766, 8.249, 10.663], [-2.672, 3.879, 10.711], [-1.729, 6.11, 11.997], [-1.706, 10.518, 12.036], [-6.073, 6.163, 11.904], [2.737, 6.08, 11.979], [-1.718, 1.723, 11.975], [-3.935, 6.943, 12.265], [-3.916, 11.367, 12.592], [0.425, 2.694, 12.086], [0.463, 6.964, 12.058], [-3.942, 2.574, 12.259], [-1.55, 8.353, 12.765], [-6.213, 4.073, 12.758], [-6.118, 8.302, 12.894], [2.71, 8.242, 12.808], [-1.76, 3.92, 12.851], [-3.988, 4.735, 12.817], [-3.81, 9.093, 12.812], [-8.283, 4.959, 12.682], [0.402, 4.881, 12.798], [0.562, 9.139, 12.724], [-2.281, 7.781, 14.852], [-2.991, 10.457, 14.79], [-5.654, 10.973, 14.721], [-8.278, 11.577, 14.645], [-1.198, 12.434, 14.916], [-3.894, 13.011, 14.925], [-6.538, 13.72, 14.834], [-0.431, 9.844, 14.834], [0.473, 14.579, 14.938], [-2.14, 15.064, 14.666], [-4.75, 15.675, 14.438], [1.321, 11.874, 14.772], [-0.435, 17.135, 14.962], [-3.019, 17.695, 14.979], [-5.648, 18.372, 14.813], [-0.665, 8.273, 16.862], [-1.558, 10.911, 16.972], [-4.186, 11.448, 16.91], [-6.804, 12.07, 16.832], [0.247, 12.964, 16.957], [-2.408, 13.551, 16.914], [-5.044, 14.155, 16.913], [-7.686, 14.72, 16.928], [1.969, 15.003, 16.972], [-0.714, 15.56, 16.944], [-3.315, 16.093, 16.881], [-5.9, 16.734, 16.863], [-3.285, 8.905, 16.963], [-5.918, 9.489, 16.967], [-4.188, 18.826, 16.941], [-2.145, 7.8, 19.066], [-3.02, 10.425, 19.066], [-5.645, 11.009, 19.066], [-8.271, 11.592, 19.066], [-1.27, 12.467, 19.066], [-3.895, 13.051, 19.066], [-6.52, 13.634, 19.066], [-0.394, 9.842, 19.066], [0.481, 14.509, 19.066], [-2.145, 15.093, 19.066], [-4.77, 15.676, 19.066], [1.356, 11.884, 19.066], [-0.394, 17.135, 19.066], [-3.02, 17.718, 19.066], [-5.645, 18.302, 19.066], [-0.686, 8.286, 21.194], [-1.561, 10.912, 21.194], [-4.187, 11.495, 21.194], [-6.812, 12.078, 21.194], [0.189, 12.954, 21.194], [-2.436, 13.537, 21.194], [-5.062, 14.12, 21.194], [-7.687, 14.704, 21.194], [1.939, 14.996, 21.194], [-0.686, 15.579, 21.194], [-3.312, 16.162, 21.194], [-5.937, 16.746, 21.194], [-3.312, 8.87, 21.194], [-5.937, 9.453, 21.194], [-4.187, 18.788, 21.194]]}, "structure_relaxed_by_DFT": {"cell_angstrom": [[4.376, 8.751, 0.0], [-8.751, 4.376, 0.0], [0.0, 0.0, 26.694]], "elements": ["Co", "Co", "Co", "Co", "Co", "Si", "Si", "Si", "Si", "Si", "Si", "Si", "Si", "Si", "Si", "Co", "Co", "Co", "Co", "Co", "Co", "Co", "Co", "Co", "Co", "Si", "Si", "Si", "Si", "Si", "Si", "Si", "Si", "Si", "Si", "Co", "Co", "Co", "Co", "Co", "Co", "Co", "Co", "Co", "Co", "Si", "Si", "Si", "Si", "Si", "Si", "Si", "Si", "Si", "Si", "Co", "Co", "Co", "Co", "Co", "Co", "Co", "Co", "Co", "Co", "Si", "Si", "Si", "Si", "Si", "Si", "Si", "Si", "Si", "Si", "Co", "Co", "Co", "Co", "Co", "Ru", "Ru", "Ru", "Ru", "Ru", "Ru", "Ru", "Ru", "Ru", "Ru", "Ru", "Ru", "Ru", "Ru", "Ru", "Ru", "Ru", "Ru", "Ru", "Ru", "Ru", "Ru", "Ru", "Ru", "Ru", "Ru", "Ru", "Ru", "Ru", "Ru", "Ru", "Ru", "Ru", "Ru", "Ru", "Ru", "Ru", "Ru", "Ru", "Ru", "Ru", "Ru", "Ru", "Ru", "Ru", "Ru", "Ru", "Ru", "Ru", "Ru", "Ru", "Ru", "Ru", "Ru", "Ru", "Ru", "Ru", "Ru", "Ru", "Ru"], "positions_angstrom": [[-0.494, 6.984, 5.547], [-4.87, 2.608, 5.547], [-4.87, 6.984, 5.547], [-4.87, 11.359, 5.547], [-0.494, 2.608, 5.547], [-2.69, 6.176, 5.5], [-2.69, 10.552, 5.5], [-7.066, 6.176, 5.5], [1.685, 6.176, 5.5], [-2.69, 1.8, 5.5], [-0.43, 4.792, 6.126], [-0.43, 9.167, 6.126], [-4.805, 4.792, 6.126], [-4.805, 9.167, 6.126], [-0.43, 0.416, 6.126], [-2.654, 8.328, 6.346], [-7.03, 3.952, 6.346], [1.721, 3.952, 6.346], [1.721, 8.328, 6.346], [-2.654, 3.952, 6.346], [-1.749, 6.091, 7.622], [-1.749, 10.467, 7.622], [-6.125, 6.091, 7.622], [2.627, 6.091, 7.622], [-1.749, 1.715, 7.622], [-3.975, 6.967, 7.635], [-3.975, 11.342, 7.635], [0.401, 2.591, 7.635], [0.401, 6.967, 7.635], [-3.975, 2.591, 7.635], [-1.778, 8.342, 8.458], [-6.154, 3.966, 8.458], [-6.154, 8.342, 8.458], [2.598, 8.342, 8.458], [-1.778, 3.966, 8.458], [-3.92, 4.831, 8.503], [-3.92, 9.207, 8.503], [-8.296, 4.831, 8.503], [0.456, 4.831, 8.503], [0.456, 9.207, 8.503], [-0.463, 7.014, 9.78], [-4.85, 2.643, 9.782], [-4.839, 7.036, 9.773], [-4.834, 11.392, 9.757], [-0.477, 2.656, 9.791], [-2.618, 6.142, 9.861], [-2.617, 10.521, 9.88], [-6.993, 6.166, 9.835], [1.792, 6.136, 9.848], [-2.618, 1.775, 9.865], [-0.447, 4.793, 10.626], [-0.404, 9.178, 10.623], [-4.806, 4.779, 10.626], [-4.749, 9.145, 10.667], [-0.429, 0.401, 10.619], [-2.619, 8.26, 10.686], [-7.063, 3.897, 10.675], [1.729, 3.938, 10.704], [1.768, 8.265, 10.666], [-2.67, 3.892, 10.706], [-1.724, 6.112, 11.996], [-1.714, 10.533, 12.018], [-6.065, 6.178, 11.91], [2.738, 6.088, 11.977], [-1.715, 1.732, 11.987], [-3.931, 6.97, 12.236], [-3.905, 11.381, 12.472], [0.43, 2.697, 12.11], [0.456, 6.978, 12.051], [-3.957, 2.597, 12.262], [-1.558, 8.38, 12.745], [-6.195, 4.081, 12.736], [-6.104, 8.313, 12.869], [2.711, 8.24, 12.8], [-1.749, 3.918, 12.834], [-3.955, 4.777, 12.782], [-3.811, 9.126, 12.789], [-8.277, 4.971, 12.7], [0.401, 4.901, 12.794], [0.564, 9.163, 12.718], [-2.251, 7.764, 14.818], [-3.012, 10.444, 14.771], [-5.646, 10.975, 14.722], [-8.276, 11.57, 14.616], [-1.205, 12.415, 14.874], [-3.873, 12.972, 14.872], [-6.546, 13.698, 14.802], [-0.422, 9.826, 14.81], [0.48, 14.554, 14.896], [-2.145, 15.075, 14.661], [-4.741, 15.654, 14.505], [1.309, 11.887, 14.735], [-0.421, 17.13, 14.91], [-2.984, 17.7, 14.907], [-5.642, 18.351, 14.796], [-0.664, 8.27, 16.844], [-1.557, 10.905, 16.927], [-4.175, 11.456, 16.896], [-6.818, 12.075, 16.821], [0.23, 12.961, 16.922], [-2.413, 13.533, 16.878], [-5.044, 14.133, 16.86], [-7.674, 14.719, 16.899], [1.964, 14.994, 16.921], [-0.7, 15.564, 16.904], [-3.318, 16.124, 16.839], [-5.91, 16.729, 16.842], [-3.283, 8.884, 16.917], [-5.919, 9.461, 16.92], [-4.169, 18.8, 16.909], [-2.145, 7.793, 18.986], [-3.02, 10.418, 18.986], [-5.646, 11.002, 18.986], [-8.271, 11.585, 18.986], [-1.27, 12.46, 18.986], [-3.896, 13.044, 18.986], [-6.521, 13.627, 18.986], [-0.395, 9.835, 18.986], [0.48, 14.502, 18.986], [-2.145, 15.086, 18.986], [-4.771, 15.669, 18.986], [1.355, 11.877, 18.986], [-0.395, 17.128, 18.986], [-3.02, 17.711, 18.986], [-5.646, 18.295, 18.986], [-0.687, 8.279, 21.113], [-1.562, 10.905, 21.113], [-4.187, 11.488, 21.113], [-6.813, 12.072, 21.113], [0.188, 12.947, 21.113], [-2.437, 13.53, 21.113], [-5.062, 14.114, 21.113], [-7.688, 14.697, 21.113], [1.939, 14.989, 21.113], [-0.687, 15.572, 21.113], [-3.312, 16.156, 21.113], [-5.938, 16.739, 21.113], [-3.312, 8.863, 21.113], [-5.938, 9.446, 21.113], [-4.187, 18.781, 21.113]]}, "notes_on_the_results": {"warnings": ["By PET-MAD's energies of known phases, these two would react, by 0.04 eV an atom. This is their contact before any new phase has grown."]}, "run_times": ["search of a film's placings with PET-MAD (140 atoms): 71 s on 16 vCPUs (Intel Xeon).", "r²SCAN+rVV10 relaxation of a slab, 5 runs (60 to 140 atoms): 90 to 746 s each on 16 vCPUs (AMD EPYC, Intel Xeon)."]}